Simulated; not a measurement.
{"series": "Ions by the loss of I from GeHIₙ, in the gas", "what_changes": "the number of I ligands, n", "about": "These values are gathered from the members' own records, and the series may have further members that aren't given here. A pair of members is compared in the methods that have both. The methods disagree on it if two put it in opposite orders, each by more than any stated margin, and it's otherwise too close to tell if one is within that margin. Signs are counted likewise. A percentage is null where the mean size is within the margin. Agreement between methods doesn't show that they're right.", "quantities": [{"quantity": "the threshold at 0 K of dissociative attachment, with the electron on what is lost, in eV", "methods_and_checks": ["A threshold is the least energy that an electron has to bring for the parts at rest, with no barrier or resonance calculated, and a negative one means that the step gives out energy. Single points in PySCF, in a triple-zeta basis with diffuse functions (quadruple zeta for CCSD(T)), on ωB97X-D3(BJ) structures, with a shared spin–orbit shift and, unless the value is vertical, zero-point energy. A member may never have been made. Each ion has the lowest form that any start reached. Other isomers weren't searched for, and may lie lower. Thresholds of attachment aren't checked against measurements."], "members": [{"member": "e⁻ + GeHI → GeH + I⁻", "ωB97M-V": -0.23, "PBE0-D3(BJ)": -0.09, "r²SCAN-D4": -0.12, "B2GP-PLYP-D3(BJ)": -0.08, "CCSD(T)": -0.21}, {"member": "e⁻ + GeHI2 → GeHI + I⁻", "ωB97M-V": -1.62, "PBE0-D3(BJ)": -1.38, "r²SCAN-D4": -1.36, "B2GP-PLYP-D3(BJ)": -1.43, "CCSD(T)": -1.59}, {"member": "e⁻ + GeHI3 → GeHI2 + I⁻", "ωB97M-V": -0.49, "PBE0-D3(BJ)": -0.44, "r²SCAN-D4": -0.57, "B2GP-PLYP-D3(BJ)": -0.35, "CCSD(T)": -0.44}], "agreement": {"margin": 0.05, "all methods": {"on_each_member's_sign": {"agree": 3, "disagree": 0}, "on_each_pair's_order": {"agree": 3, "disagree": 0}}, "PBE0-D3(BJ) against ωB97M-V": {"on_each_member's_sign": {"agree": 3, "disagree": 0}, "on_each_pair's_order": {"agree": 3, "disagree": 0}, "mean_difference": 0.143, "mean_absolute_difference_as_percent_of_the_mean_size": 18.4, "mean_absolute_difference_in_changes_between_members_as_percent_of_their_mean_size": 13.7}, "r²SCAN-D4 against ωB97M-V": {"on_each_member's_sign": {"agree": 3, "disagree": 0}, "on_each_pair's_order": {"agree": 3, "disagree": 0}, "mean_difference": 0.0967, "mean_absolute_difference_as_percent_of_the_mean_size": 19.2, "mean_absolute_difference_in_changes_between_members_as_percent_of_their_mean_size": 24.5}, "B2GP-PLYP-D3(BJ) against ωB97M-V": {"on_each_member's_sign": {"agree": 3, "disagree": 0}, "on_each_pair's_order": {"agree": 3, "disagree": 0}, "mean_difference": 0.16, "mean_absolute_difference_as_percent_of_the_mean_size": 20.5, "mean_absolute_difference_in_changes_between_members_as_percent_of_their_mean_size": 3.6}, "CCSD(T) against ωB97M-V": {"on_each_member's_sign": {"agree": 3, "disagree": 0}, "on_each_pair's_order": {"agree": 3, "disagree": 0}, "mean_difference": 0.0333, "mean_absolute_difference_as_percent_of_the_mean_size": 4.3, "mean_absolute_difference_in_changes_between_members_as_percent_of_their_mean_size": 2.2}}}, {"quantity": "the threshold at 0 K of dissociative ionisation, in eV", "methods_and_checks": ["A threshold is the least energy that an electron has to bring for the parts at rest, with no barrier or resonance calculated, and a negative one means that the step gives out energy. Single points in PySCF, in a triple-zeta basis with diffuse functions (quadruple zeta for CCSD(T)), on ωB97X-D3(BJ) structures, with a shared spin–orbit shift and, unless the value is vertical, zero-point energy. A member may never have been made. Each ion has the lowest form that any start reached. Other isomers weren't searched for, and may lie lower. The check that follows covers only the members that are marked as within it. On 16 measured thresholds of dissociative ionisation (of halomethanes, three hydrides and three carbonyls), ωB97M-V is off by a mean of 0.25 eV (2.1%), which passes the limit of 3% that was set beforehand, as do its trends."], "members": [{"member": "e⁻ + GeHI → GeH⁺ + I + 2 e⁻", "ωB97M-V": 10.38, "PBE0-D3(BJ)": 10.72, "r²SCAN-D4": 10.87, "B2GP-PLYP-D3(BJ)": 10.56, "CCSD(T)": 10.5}, {"member": "e⁻ + GeHI2 → GeHI⁺ + I + 2 e⁻", "ωB97M-V": 10.24, "PBE0-D3(BJ)": 10.42, "r²SCAN-D4": 10.43, "B2GP-PLYP-D3(BJ)": 10.32, "CCSD(T)": 10.28}, {"member": "e⁻ + GeHI3 → GeHI2⁺ + I + 2 e⁻", "ωB97M-V": 10.06, "PBE0-D3(BJ)": 10.15, "r²SCAN-D4": 10.11, "B2GP-PLYP-D3(BJ)": 10.08, "CCSD(T)": 10.05}], "agreement": {"margin": 0.05, "all methods": {"on_each_member's_sign": {"agree": 3, "disagree": 0}, "on_each_pair's_order": {"agree": 3, "disagree": 0}}, "PBE0-D3(BJ) against ωB97M-V": {"on_each_member's_sign": {"agree": 3, "disagree": 0}, "on_each_pair's_order": {"agree": 3, "disagree": 0}, "mean_difference": 0.203, "mean_absolute_difference_as_percent_of_the_mean_size": 2.0, "mean_absolute_difference_in_changes_between_members_as_percent_of_their_mean_size": 78.1}, "r²SCAN-D4 against ωB97M-V": {"on_each_member's_sign": {"agree": 3, "disagree": 0}, "on_each_pair's_order": {"agree": 3, "disagree": 0}, "mean_difference": 0.243, "mean_absolute_difference_as_percent_of_the_mean_size": 2.4, "mean_absolute_difference_in_changes_between_members_as_percent_of_their_mean_size": 137.5}, "B2GP-PLYP-D3(BJ) against ωB97M-V": {"on_each_member's_sign": {"agree": 3, "disagree": 0}, "on_each_pair's_order": {"agree": 3, "disagree": 0}, "mean_difference": 0.0933, "mean_absolute_difference_as_percent_of_the_mean_size": 0.9, "mean_absolute_difference_in_changes_between_members_as_percent_of_their_mean_size": 50.0}, "CCSD(T) against ωB97M-V": {"on_each_member's_sign": {"agree": 3, "disagree": 0}, "on_each_pair's_order": {"agree": 3, "disagree": 0}, "mean_difference": 0.05, "mean_absolute_difference_as_percent_of_the_mean_size": 0.6, "mean_absolute_difference_in_changes_between_members_as_percent_of_their_mean_size": 40.6}}}, {"quantity": "the threshold at 0 K of dissociative attachment, with the electron on what remains, in eV", "methods_and_checks": ["A threshold is the least energy that an electron has to bring for the parts at rest, with no barrier or resonance calculated, and a negative one means that the step gives out energy. Single points in PySCF, in a triple-zeta basis with diffuse functions (quadruple zeta for CCSD(T)), on ωB97X-D3(BJ) structures, with a shared spin–orbit shift and, unless the value is vertical, zero-point energy. A member may never have been made. Each ion has the lowest form that any start reached. Other isomers weren't searched for, and may lie lower. Thresholds of attachment aren't checked against measurements."], "members": [{"member": "e⁻ + GeHI → GeH⁻ + I", "ωB97M-V": 1.64, "PBE0-D3(BJ)": 1.66, "r²SCAN-D4": 1.53, "B2GP-PLYP-D3(BJ)": 1.75, "CCSD(T)": 1.57}, {"member": "e⁻ + GeHI2 → GeHI⁻ + I", "ωB97M-V": -0.22, "PBE0-D3(BJ)": 0.01, "r²SCAN-D4": -0.01, "B2GP-PLYP-D3(BJ)": -0.01, "CCSD(T)": -0.2}, {"member": "e⁻ + GeHI3 → GeHI2⁻ + I", "ωB97M-V": -0.84, "PBE0-D3(BJ)": -0.61, "r²SCAN-D4": -0.67, "B2GP-PLYP-D3(BJ)": -0.59, "CCSD(T)": -0.75}], "agreement": {"margin": 0.05, "all methods": {"on_each_member's_sign": {"agree": 2, "disagree": 0, "too_close_to_tell": 1}, "on_each_pair's_order": {"agree": 3, "disagree": 0}}, "PBE0-D3(BJ) against ωB97M-V": {"on_each_member's_sign": {"agree": 2, "disagree": 0, "too_close_to_tell": 1}, "on_each_pair's_order": {"agree": 3, "disagree": 0}, "mean_difference": 0.16, "mean_absolute_difference_as_percent_of_the_mean_size": 17.8, "mean_absolute_difference_in_changes_between_members_as_percent_of_their_mean_size": 8.5}, "r²SCAN-D4 against ωB97M-V": {"on_each_member's_sign": {"agree": 2, "disagree": 0, "too_close_to_tell": 1}, "on_each_pair's_order": {"agree": 3, "disagree": 0}, "mean_difference": 0.09, "mean_absolute_difference_as_percent_of_the_mean_size": 18.1, "mean_absolute_difference_in_changes_between_members_as_percent_of_their_mean_size": 12.9}, "B2GP-PLYP-D3(BJ) against ωB97M-V": {"on_each_member's_sign": {"agree": 2, "disagree": 0, "too_close_to_tell": 1}, "on_each_pair's_order": {"agree": 3, "disagree": 0}, "mean_difference": 0.19, "mean_absolute_difference_as_percent_of_the_mean_size": 21.1, "mean_absolute_difference_in_changes_between_members_as_percent_of_their_mean_size": 5.6}, "CCSD(T) against ωB97M-V": {"on_each_member's_sign": {"agree": 3, "disagree": 0}, "on_each_pair's_order": {"agree": 3, "disagree": 0}, "mean_difference": 0.0133, "mean_absolute_difference_as_percent_of_the_mean_size": 6.7, "mean_absolute_difference_in_changes_between_members_as_percent_of_their_mean_size": 6.5}}}]}